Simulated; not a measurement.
{"formula": "Cd2MnSbO6", "space_group": "C2/m", "property": "orbital make-up of the electronic states", "method": {"name": "r²SCAN+U (U = 1.7 eV on Mn), with Löwdin's projections of the states", "program": "our DFT code", "known_error": "In our tests on eleven compounds of Cr to Ni, VASP's U, which acts on other orbitals than our DFT code's, gave the d states 1 to 9 points more of the valence edge, in one made the lowest empty state another band's, and moved the d states' centre up by up to 0.4 eV and the anion's p down by up to 0.6 in the five where those were compared, while another choice of orbitals often changes a share by 10 to 60% of itself."}, "notes": ["Our DFT code projects the states on free atoms' orbitals, made orthogonal by Löwdin's method, and our own script averages over energy, so counts and shares are approximate.", "A shell's centre is the mean energy of the middle 80% of its filled states, over all its element's atoms, and its marks are the means around their 10% and 90% points. Its count includes its share of the bonds, so a formally empty shell has one too.", "What a shell has below the lowest energy that is counted, as in the 2s bands of N, O and F, is left out, so its count can be short.", "In our tests against measurement (in arXiv:1505.05245 and arXiv:2007.11150), r²SCAN put the d states of Zn and Cd 1.6 to 3.2 eV too high.", "Energies are from the valence-band top, and states are counted down to −12 eV, or −17 for Cd 4d and Sb 5s. A shell may have gaps between its marks, so its centre is a mean and needn't be a level. Weight in a distant band can pull a mark far out, and the centre too.", "The U lowers the filled states of the shell that it acts on and raises the empty ones, so these figures depend on its size.", "The shares of the highest filled and the lowest empty state are means over any states that are degenerate with them. Those within 0.3 eV can differ, since a flatter band nearby can outweigh that state.", "The rest of the states lies in shells that aren't named, such as most elements' outer s, or in no orbital, as between the atoms. Most metals' empty p shells aren't projected on, so their neighbours' counts and shares take in part of that weight.", "These states are calculated without spin–orbit coupling, which would split Sb 5p.", "The remaining notes are on the crystal's structure and ground state.", "In our tests on oxides, the gap in r²SCAN with a U missed measured ones by 0.5 eV on average, and was about as often too wide as too narrow.", "r²SCAN+U can choose the wrong magnetic order, or give one to a crystal that really has none."], "caution": "The crystal's structure or ground state is in some doubt; see the notes after the results.", "values": {"filled_shells": {"Cd 4d": {"electrons_per_atom": 9.9, "centre_eV": -6.69, "lower_mark_eV": -7.1, "upper_mark_eV": -5.0}, "Mn 3d": {"electrons_per_atom": 4.9, "centre_eV": -3.36, "lower_mark_eV": -5.5, "upper_mark_eV": -0.8}, "Sb 5s": {"electrons_per_atom": 0.7, "centre_eV": -8.34, "lower_mark_eV": -8.8, "upper_mark_eV": -5.3}, "Sb 5p": {"electrons_per_atom": 1.1, "centre_eV": -4.98, "lower_mark_eV": -7.1, "upper_mark_eV": -2.4}, "O 2p": {"electrons_per_atom": 5.2, "centre_eV": -2.69, "lower_mark_eV": -6.2, "upper_mark_eV": -0.7}}, "shares_within_0.3_eV_of_the_valence_band_top_percent": {"O 2p": 60, "Mn 3d": 32, "Cd 4d": 1, "Sb 5p": 1, "the rest": 5}, "shares_within_0.3_eV_of_the_conduction_band_bottom_percent": {"Mn 3d": 50, "O 2p": 34, "Sb 5s": 4, "Sb 5p": 2, "the rest": 9}, "shares_of_the_highest_filled_state_percent": {"O 2p": 63, "Mn 3d": 30, "Cd 4d": 1, "Sb 5p": 1, "the rest": 5}, "shares_of_the_lowest_empty_state_percent": {"Mn 3d": 50, "O 2p": 33, "Sb 5s": 4, "Sb 5p": 2, "the rest": 10}}, "structure": {"cell": {"a": 9.587, "b": 5.433, "c": 5.298, "beta": 121.87}, "sites": [["Cd", "4i", 0.2525, 0, 0.7781], ["Mn", "2a", 0, 0, 0], ["Sb", "2d", 0, 0.5, 0.5], ["O", "4i", 0.2703, 0, 0.3899], ["O", "8j", 0.0658, 0.2456, 0.8188]], "relaxed_in": "r²SCAN+U (U = 1.7 eV on Mn)", "starting_structure": "a calculated one from the Alexandria database"}, "ground_state": {"method": "r²SCAN+U", "program": "our DFT code", "energy_above_hull_meV_per_atom": 34, "magnetic_order": "antiferromagnetic"}, "notes_on_the_results": {"notes": ["The remaining notes are on the crystal's structure and ground state.", "The electrons with a U may settle in several states, and this is the lowest that a search found in this cell."]}, "run_times": {"this_property": ["Our DFT code, r²SCAN+U single point with density of states (20 atoms, 6×6×6 k-mesh, 12×12×12 k-mesh for the density of states, spin-polarised): 7.1 min on 16 vCPUs (Intel Xeon)."]}}